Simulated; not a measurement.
{"formula": "Ta5Co4P4", "space_group": "I4/m", "property": "orbital make-up of the electronic states", "method": {"name": "r²SCAN, with Löwdin's projections of the states", "program": "our DFT code", "known_error": "In our tests on 61 crystals, our DFT code and VASP agreed within 0.05 eV on a centre and 1 point on a share nine times in ten, but another choice of orbitals often changes a share by 10 to 60% of itself, and typically moves a centre by 0.1 eV, or by 0.3 for an early metal's d and 0.7 for a metal's p."}, "notes": ["Our DFT code projects the states on free atoms' orbitals, made orthogonal by Löwdin's method, and our own script averages over energy, so counts and shares are approximate.", "A shell's centre is the mean energy of the middle 80% of its filled states, over all its element's atoms, and its marks are the means around their 10% and 90% points. Its count includes its share of the bonds, so a formally empty shell has one too.", "Energies are from the Fermi level, and states are counted down to −12 eV, or −17 for Ta 5d and P 3p. A shell may have gaps between its marks, so its centre is a mean and needn't be a level. Weight in a distant band can pull a mark far out, and the centre too.", "Densities of states are of both spins, and are converged to about 5%, except beside narrow peaks and in dips. Those at the Fermi level are averaged over about 0.1 eV, so beside a steep edge they take in its tail.", "The rest of the states lies in shells that aren't named, such as most elements' outer s, or in no orbital, as between the atoms. Most metals' empty p shells aren't projected on, so their neighbours' counts and shares take in part of that weight.", "These states are calculated without spin–orbit coupling, which would split Ta 5d.", "The remaining notes are on the crystal's structure and ground state.", "r²SCAN puts the magnetic metals Cr, Fe and Co too low in energy beside many of their compounds, so one that has been made can seem unstable, most of all where that element is among its competing phases.", "r²SCAN can give a metal moments that are too large, or that the real one lacks, and can choose the wrong order."], "structure": {"cell": {"a": 9.855, "c": 3.496}, "sites": [["Ta", "2a", 0, 0, 0], ["Ta", "8h", 0.3035, 0.3686, 0], ["Co", "8h", 0.1106, 0.5811, 0], ["P", "8h", 0.0543, 0.2616, 0]], "relaxed_in": "r²SCAN", "starting_structure": "a guess, made by putting other elements into another crystal's structure, and relaxing or resizing it with learned potentials"}, "values": {"filled_shells": {"Ta 5d": {"electrons_per_atom": 4.2, "centre_eV": -3.39, "lower_mark_eV": -8.0, "upper_mark_eV": -0.9}, "Co 3d": {"electrons_per_atom": 7.9, "centre_eV": -2.3, "lower_mark_eV": -4.8, "upper_mark_eV": -0.6}, "P 3p": {"electrons_per_atom": 3.6, "centre_eV": -5.94, "lower_mark_eV": -7.9, "upper_mark_eV": -3.2}}, "states_at_the_fermi_level_per_eV_per_atom": 0.53, "mean_states_per_eV_per_atom_in_ranges_from_the_fermi_level": {"−1.5 to 0 eV": 0.76, "−0.3 to 0 eV": 0.61, "0 to 0.3 eV": 0.5, "0 to 1.5 eV": 0.49}, "shares_at_the_fermi_level_percent": {"Co 3d": 58, "Ta 5d": 33, "P 3p": 4, "the rest": 5}, "states_at_the_fermi_level_per_eV_per_atom_of_its_element": {"Ta 5d": 0.45, "Co 3d": 1.0, "P 3p": 0.077}}, "ground_state": {"method": "r²SCAN", "program": "our DFT code", "energy_above_hull_meV_per_atom": 18, "magnetic_order": "antiferromagnetic"}, "notes_on_the_results": {"notes": ["Within 1.5 eV of the Fermi level the density of states, per eV and atom and averaged over about 0.1 eV, is highest (1.15) at the lower end of that range. Within 1.5 eV of the Fermi level it is lowest (0.37) at +1.20 eV."]}, "run_times": {"this_property": ["Our DFT code, r²SCAN single point with density of states (26 atoms, 160 k-points, 931-point k-mesh for the density of states, spin-polarised): 3.2 min on 16 vCPUs (AMD EPYC)."]}}